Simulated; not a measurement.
{"formula": "Ag3VSe4", "space_group": "P-43m", "property": "effective masses", "method": {"name": "r²SCAN+rVV10 without spin–orbit coupling or phonons, as the bare bands' conductivity masses, averaged over each edge's carriers at 300 K", "program": "The DFT code and BoltzTraP2 26.3.1"}, "notes": ["The distance to the next band is the least at one k-point, among the states within 0.1 eV of the edge.", "Spin–orbit coupling splits a degenerate valence top, and in our tests on nine cubic crystals made the holes' density-of-states mass 1.8 times lighter.", "The remaining notes are on the crystal's structure and ground state.", "r²SCAN+rVV10 puts Cu's and Ag's filled d levels too high, so such a compound's gap is typically 0.6 to 1.1 eV too narrow, and can close."], "caution": "Some of these results are doubtful; see the notes after them.", "structure": {"cell": {"a": 6.086}, "sites": [["Ag", "3c", 0, 0.5, 0.5], ["V", "1b", 0.5, 0.5, 0.5], ["Se", "4e", 0.2734, 0.2734, 0.2734]], "relaxed_in": "r²SCAN+rVV10", "starting_structure": "a calculated one, made by putting other elements into a structure from the Materials Project or the Crystallography Open Database and relaxing it with the learned potential PET-OMat"}, "values": {"electron_mass_mₑ": 4.8, "electron_density_of_states_mass_mₑ": 12, "effective_density_of_conduction_states_at_300_K_per_cm3": 1e+21, "conduction_bottom_at": "Γ", "distance_to_the_next_conduction_band_eV": 0.0, "hole_mass_mₑ": 0.69, "hole_density_of_states_mass_mₑ": 1.8, "effective_density_of_valence_states_at_300_K_per_cm3": 6.3e+19, "valence_top_at": "R", "distance_to_the_next_valence_band_eV": 0.0}, "ground_state": {"method": "r²SCAN+rVV10", "program": "dft", "energy_above_hull_meV_per_atom": 66, "magnetic_order": "none"}, "notes_on_the_results": {"notes": ["Two bands meet at the conduction bottom.", "Three bands meet at the valence top.", "HSE06 puts the conduction bottom at X, so the electrons' masses may differ from these.", "The gap of these bands, 0.78 eV, is well under HSE06's with spin–orbit coupling, 1.55, so their edges may be other states than the real ones, or have other shapes.", "The remaining notes are on the crystal's structure and ground state.", "The crystal's relaxation began in space group Cmm2 with 8 atoms in the primitive cell, and ended within 0.03 Å of the higher symmetry of space group P-43m."], "on_the_method": {"known_error": "We have no test on bands as narrow as its electrons', whose masses depend strongly on the functional, and whose real carriers often hop as small polarons."}}, "run_times": {"this_property": ["r²SCAN+rVV10 single point with band energies (8 atoms, 96 k-points, bands at 54 k-points): 25 s on 4 vCPUs (AMD EPYC).", "r²SCAN+rVV10 single point with band energies, 5 runs (8 atoms, 96 k-points): from 16 s (bands at 250 k-points) to 24 s (bands at 320 k-points) on 16 vCPUs (AMD EPYC), summing to 1.7 min.", "BoltzTraP2, band interpolation and Boltzmann transport (8 atoms, 5 bands, 761 irreducible k-points): 25 s on 4 vCPUs (AMD EPYC).", "Together these used 31 vCPU-minutes."]}}